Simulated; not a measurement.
{"formula": "Ba2FeSbS5", "space_group": "Pnma", "property": "a calculation that gave no result", "of": {"calculation": "magnetocrystalline anisotropy", "settings": {"functional": "r2SCAN", "self-consistent": false}}, "method": {"name": "magnetocrystalline anisotropy, for the crystal as relaxed in r²SCAN+rVV10", "program": "dft"}, "notes": ["The remaining notes are on the crystal's structure and ground state.", "Without a U, the gap in r²SCAN+rVV10 of a compound with moments on an open d shell can be several times too narrow.", "r²SCAN+rVV10 can choose the wrong magnetic order, or give one to a crystal that really has none."], "structure": {"cell": {"a": 12.098, "b": 8.846, "c": 8.905}, "sites": [["Ba", "8d", 0.1768, 0.0076, 0.1202], ["Fe", "4c", 0.4051, 0.25, 0.3282], ["Sb", "4c", 0.4781, 0.25, 0.9793], ["S", "4c", 0.0063, 0.25, 0.9665], ["S", "4c", 0.2256, 0.25, 0.3843], ["S", "4c", 0.2892, 0.25, 0.8815], ["S", "8d", 0.0544, 0.5489, 0.678]], "relaxed_in": "r²SCAN+rVV10", "starting_structure": "a measured one from the Crystallography Open Database"}, "ground_state": {"method": "r²SCAN+rVV10", "program": "dft", "energy_above_hull_meV_per_atom": 0, "magnetic_order": "antiferromagnetic"}, "notes_on_the_results": {"notes": ["The anisotropy is not settled, since the spins' response to spin–orbit coupling comes out unstable. An unstable response may be the method's fault, or the calculated collinear order may be no minimum."]}, "run_times": {"this_calculation": ["r²SCAN single point with force-theorem magnetic anisotropy, stopped by an error, 2 runs (72 atoms, 9 k-points, spin-polarised): 13 to 14 min each on 16 vCPUs (AMD EPYC).", "r²SCAN single point with force-theorem magnetic anisotropy, stopped by an error (72 atoms, 9 k-points, spin-polarised): 6.2 min on 32 vCPUs (AMD EPYC).", "Together these used 10 vCPU-hours."]}}